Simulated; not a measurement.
{"formula": "Cu2Ga2TeS3", "space_group": "C2", "property": "elastic stiffness", "method": {"name": "r²SCAN, from the stresses under strains of about 1% with the atoms relaxed, at 0 K", "program": "dft", "known_error": "In our tests of r²SCAN on semiconductors and insulators without moments, the bulk modulus was typically 6% from the measured one (167 crystals), and the shear modulus 4%, mostly too high (57)."}, "notes": ["The constants are the independent ones, in Voigt's notation, with x along a and y in the plane of a and b.", "The first three moduli are a polycrystal's, as Hill's means of Reuss's and Voigt's bounds, and they give the sound speeds and the Debye temperature. The hydrostatic bulk modulus is a single crystal's, in the limit of zero pressure. The minimum conductivity is Cahill's estimate of what vibrations alone would carry in the same solid fully disordered, at high temperature, and isn't the crystal's.", "An elastically stable crystal can still have unstable vibrations.", "The values leave out spin–orbit coupling.", "The remaining notes are on the crystal's structure and ground state.", "r²SCAN puts Cu's and Ag's filled d levels too high, so such a compound's gap is typically 0.6 to 1.1 eV too narrow, and can close."], "values": {"bulk_modulus_GPa": 74.9, "shear_modulus_GPa": 35.4, "young_modulus_GPa": 91.7, "poisson_ratio": 0.3, "elastically_stable": true, "elastic_constants_GPa": {"C11": 123, "C12": 60.4, "C13": 44.0, "C22": 104, "C23": 58.9, "C33": 120, "C44": 47.5, "C55": 32.2, "C66": 48.6, "C15": -13.3, "C25": 0.6, "C35": 13.7, "C46": -0.3}, "density_g_per_cm3": 4.95, "hydrostatic_bulk_modulus_GPa": 74.8, "bulk_modulus_bounds_GPa": [74.8, 74.9], "shear_modulus_bounds_GPa": [32.8, 37.9], "universal_anisotropy_index": 0.79, "bulk_over_shear_modulus": 2.12, "young_moduli_along_x_y_z_GPa": [79.5, 61.3, 78.4], "linear_compressibilities_along_x_y_z_per_TPa": [4.21, 4.56, 4.58], "longitudinal_sound_speed_km_per_s": 4.97, "transverse_sound_speed_km_per_s": 2.67, "mean_sound_speed_km_per_s": 2.98, "debye_temperature_K": 324, "minimum_lattice_thermal_conductivity_W_per_m_K": 0.76}, "structure": {"cell": {"a": 12.141, "b": 5.484, "c": 5.513, "beta": 116.31}, "sites": [["Cu", "4c", 0.1382, 0, 0.8629], ["Ga", "4c", 0.1301, 0.5417, 0.3961], ["Te", "2a", 0, 0.2593, 0], ["S", "2b", 0, 0.78, 0.5], ["S", "4c", 0.25, 0.2769, 0.746]], "relaxed_in": "r²SCAN", "starting_structure": "a calculated one from the Open Quantum Materials Database"}, "ground_state": {"method": "r²SCAN", "program": "dft", "energy_above_hull_meV_per_atom": 42, "magnetic_order": "none"}, "run_times": {"this_property": ["r²SCAN relaxation in a fixed cell for the elastic constants, 9 runs (8 atoms, 320 k-points): from 18 s (3 steps) to 46 s (5 steps) on 16 vCPUs (AMD EPYC), summing to 4.8 min."]}}